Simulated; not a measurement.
{"step": "SiH3N(CH3)2* → N(CH3)2* + SiH3*", "face": "CoSi₂(110)", "about": "Part of a network of reactions for the thermal atomic layer deposition of CoSi2 on itself. The slab was cut from the crystal at rev-vdW-DF2's lattice (a = 5.349 Å), and is 7.6 Å thick, with its lowest 60% of atoms held and Co and Si outermost. In rev-vdW-DF2 its surface energy is 16% above that of the lowest face that was tried, (111), at chemical potentials midway between those of the film's equilibria with its two neighbouring solids. In rev-vdW-DF2's tests of this slab with Cl, CO and an adatom, a finer k-mesh than the energies' moved an energy of adsorption by up to 0.03 eV (1.8%), a wider cell (where the site was the same) by 0.02 eV (1.3%), and more held layers by 0.03 eV (1.8%), where the percentages are of those energies' mean size.", "method": "Plane-wave PAW DFT in our DFT code. rev-vdW-DF2 made the structures and vibrations, from starts that learned potentials proposed, and r²SCAN+rVV10, optB88-vdW and RPBE are single points on those structures. optB88-vdW is close kin to rev-vdW-DF2, so their agreement shows little, and RPBE has no dispersion, so it binds large fragments too weakly. A star marks what is adsorbed. Each fragment is alone in its cell on a clean face, where a film that grows is crowded and rough. Energies are electronic, with no zero-point energy unless they say so. The slab is Co30Si60, with its lowest 54 atoms held, in a cell of 1.21 nm² by 25 Å, with a dipole correction. Its k-mesh is 2×2 shifted for structures and 3×3 shifted for energies, which are extrapolated from a Gaussian smearing of 0.2 eV. Each energy had a search for lower electronic states. rev-vdW-DF2's also tested for a magnet, and the other methods have spin only where it found one. Wavenumbers are with the slab held still, so by the reduced mass the stretch of a bond to one of its atoms is too low, by up to about half where that atom is much the lighter. Reactants and products are each at their lowest found, and apart, from runs that aren't among those timed here. For a metal complex that any cycle doses, a whole silane, H2, O2, O3 and N2O, that is only among the forms in which it lands from the gas. Free molecules and solids were relaxed in rev-vdW-DF2 too, in cells and meshes of their own, and each method has one cutoff for them and the slab. Atoms count as bonded within 1.22 times the sum of their covalent radii plus 0.1 Å, and hollows of different stacking aren't told apart.", "search": "The learned potential PET-MAD began 18 scans and 40 guesses with the bonds half made, and refined the lowest. Another learned potential climbed from 32 copies of the lowest tops. DFT tried 1 of the lowest paths, and a lower one may exist. Moves between sites and conformers are taken to be faster than the step. One calculator jumped between all these structures, which is the likely cause of any warning on its trajectory's energy.", "known_errors": ["Against 15 barriers of small molecules on Ru, Rh, Ir and NiAl, derived from measurements (three are those of functionals that match molecular beams, one of them RPBE), the mean absolute error was 0.41 eV (46% of the mean size) in rev-vdW-DF2, 0.50 (55%) in r²SCAN+rVV10, 0.35 (39%) in optB88-vdW and 0.16 (18%) in RPBE. On average rev-vdW-DF2 put the 7 from the gas 0.56 eV (77%) too low, the 5 splittings on the surface 0.29 eV (31%) too low and the 3 recombinations 0.28 eV (22%) too high. In rev-vdW-DF2, 29 differences between them of over 0.2 eV (0.87 on average) were 58% off, and 86% had the right sign. So rev-vdW-DF2 missed our pass mark (0.2 eV and 25%, with differences under 50% off and 85% right in sign). RPBE met it. Trends between faces are barely tested. No measured case had a halogen, a precursor or a large ligand, or was on Mo or a silicide.", "A random 162 steps were searched again on PET-MAD alone, about three times as hard and from another seed. In rev-vdW-DF2 its top was over 0.1 eV lower (about 14% of a typical barrier) in 24, and that much higher in 11. Only 10 of the lower ones were converged saddles that lead to the products, and those were at most 0.5 eV lower.", "As a test of the program alone, VASP made r²SCAN+rVV10 single points on the same structures for 1099 steps of smaller fragments without spin. Its barriers differed from our DFT code's by a mean 0.004 eV (0.6% of their mean size), and by at most 0.03."], "outcome": "The top is a saddle that was converged on DFT's forces, with a negative curvature along its mode. DFT relaxations from its two sides gave the structures before and after it. Those could stop at 0.05 eV/Å, so either may be a shelf and no true minimum. It's the highest point of a path of several stages, not all of which DFT followed.", "top_above_the_reactants_eV": {"rev-vdW-DF2": 0.42, "r²SCAN+rVV10": 0.43, "optB88-vdW": 0.55, "RPBE": 0.49, "range": "0.13 eV, 28% of their mean size (0.13 eV without RPBE)"}, "top_above_the_free_molecule_eV": {"rev-vdW-DF2": -0.51, "r²SCAN+rVV10": -0.66, "optB88-vdW": -0.43, "RPBE": 0.6, "range": "1.26 eV, 229% of their mean size (0.23 eV without RPBE)", "signs": "differ, but only by RPBE's"}, "reaction_energy_eV": {"rev-vdW-DF2": -1.05, "r²SCAN+rVV10": -1.26, "optB88-vdW": -0.94, "RPBE": -0.89, "range": "0.37 eV, 36% of their mean size (0.32 eV without RPBE)", "signs": "agree"}, "rates": {"about": "By transition-state theory, at kT/h over the highest in free energy of the top and the two sides, with no tunnelling, diffusion or count of equivalent paths. Where two fragments meet, a constant is per site, and is to be multiplied by both coverages. The adsorbate's atoms vibrate harmonically on a rigid slab, with imaginary modes and those under 50 cm⁻¹ raised to that, which understates the entropy of what is loosely bound.", "°C": [200, 300, 400], "forward": {"rev-vdW-DF2_zero_point_change_to_the_top_eV": -0.09, "rev-vdW-DF2_prefactor_over_the_top_at_300_°C_per_s": "1.9e+12", "log10_rate_constant_per_s": {"rev-vdW-DF2": [8.7, 9.3, 9.8], "r²SCAN+rVV10": [8.6, 9.3, 9.8], "optB88-vdW": [7.4, 8.3, 8.9], "RPBE": [8.0, 8.8, 9.3], "range": [1.3, 1.0, 0.9], "range_without_RPBE": [1.3, 1.0, 0.9]}}, "backward": {"rev-vdW-DF2_zero_point_change_to_the_top_eV": -0.04, "rev-vdW-DF2_prefactor_over_the_top_at_300_°C_per_s": "7.9e+12", "log10_rate_constant_per_s": {"rev-vdW-DF2": [-2.4, 0.3, 2.1], "r²SCAN+rVV10": [-4.7, -1.6, 0.6], "optB88-vdW": [-2.5, 0.2, 2.1], "RPBE": [-1.4, 1.1, 2.9], "range": [3.3, 2.7, 2.3], "range_without_RPBE": [2.3, 1.9, 1.5]}}, "from_the_gas": {"about": "Of an ideal gas that is trapped at every collision, and then either leaves or takes this step, on 15 sites a nm².", "collisions_per_site_and_s_at_10_Pa": [9300.0, 8500.0, 7800.0], "log10_chance_per_collision": {"rev-vdW-DF2": [-0.5, -1.2, -1.7], "r²SCAN+rVV10": [0.0, -0.2, -0.7], "optB88-vdW": [-1.2, -1.9, -2.3], "RPBE": [-12.1, -10.9, -10.0], "range": [12.1, 10.7, 9.3], "range_without_RPBE": [1.2, 1.7, 1.6]}}}, "in_rev-vdW-DF2": {"apart": {"SiH3N(CH3)2*": "N to 1 Co", "N(CH3)2*": "N to 2 Si", "SiH3*": "Si to 1 Co and 1 Si; H to 1 Co"}, "along_the_path": {"before": {"eV_against_the_top_on_the_structures_mesh": -0.83, "parting_N5–Si10_Å": 1.91, "bonded": "N to 1 Co; Si to 1 Co and 2 Si; H to 1 Co"}, "top": {"eV_against_the_top_on_the_structures_mesh": 0.0, "parting_N5–Si10_Å": 2.62, "bonded": "N to 1 Co; Si to 1 Co and 1 Si; H to 1 Co"}, "after": {"eV_against_the_top_on_the_structures_mesh": -0.34, "parting_N5–Si10_Å": 3.52, "bonded": "N to 1 Co; Si to 1 Co and 1 Si; H to 1 Co"}}, "at_the_top": {"bonds_to_the_slab_Å": {"N5–Co(s)": [1.94], "Si10–Co(s)": [2.34], "Si10–Si(s)": [2.41], "H11–Co(s)": [1.58]}, "own_bonds_Å": {"C1–N5": 1.46, "N5–C6": 1.46, "Si10–H11": 1.71, "Si10–H12": 1.5, "Si10–H13": 1.5}, "bader_charge_e": -0.23, "bader_charges_e": {"C1": 0.31, "N5": -0.99, "C6": 0.32, "Si10": 1.84}, "work_function_eV": {"clean": 5.09, "with_it": 4.66}, "d_band_centre_of_the_bonded_atoms_when_clean_eV": -1.17, "largest_move_of_a_slab_atom_Å": 0.18, "wavenumbers_cm-1": "222i 68 80 147 173 229 242 260 280 308 321 355 495 519 591 702 901 946 1011 1047 1076 1094 1126 1188 1375 1395 1410 1416 1428 1438 1637 2112 2118 2851 2864 2899 2917 2986 2991", "structure_Å": "C1 0.00 0.00 2.72; H2 0.45 -1.00 2.87; H3 -0.26 0.40 3.72; H4 -0.92 -0.13 2.13; N5 0.93 0.90 2.04; C6 2.08 1.16 2.91; H7 1.74 1.44 3.92; H8 2.70 1.98 2.51; H9 2.72 0.26 2.99; Si10 -0.44 3.12 2.11; H11 0.06 4.69 1.66; H12 -1.84 3.30 2.62; H13 0.44 3.12 3.31; Co(s) 1.38 0.66 0.17; Co(s) 0.17 4.25 0.15; Si(s) -0.53 1.98 -0.01"}}, "notes": ["SiH3N(CH3)2* is taken as it lands from the gas, with no full bond from its Si to the slab. A form with one may be much lower, and may be the one in which it lands on another face.", "In RPBE the reactant lies above the free molecule at this structure, so that method's rates here mean little."], "doubts": ["Some of these results are doubtful; see the notes after them."], "notes_on_the_results": {"doubts": ["On PET-MAD the molecule broke as it landed in 74 of 112 tries, so it probably also has a faster way to split than this one."]}, "run_times": ["a search for a fragment's poses with the learned potential PET-MAD (103 atoms): 1,052 s on 16 vCPUs (Intel Xeon).", "a search for a step's saddles with the learned potential PET-MAD (103 atoms): 2,587 s on 16 vCPUs (Intel Xeon).", "rev-vdW-DF2 search for a saddle and its ends in our DFT code, with the learned potential PET-MAD choosing the steps (103 atoms): 570 s on 16 vCPUs (AMD EPYC).", "rev-vdW-DF2 relaxation of a slab in our DFT code (90 atoms): 25 s on 16 vCPUs (AMD EPYC).", "rev-vdW-DF2 single point on a slab in our DFT code, with a search for lower electronic states, 3 runs (90 to 103 atoms): 59 to 470 s each on 16 vCPUs (AMD EPYC, Intel Xeon).", "r²SCAN+rVV10 single point on a slab in our DFT code, with a search for lower electronic states, 2 runs (90 to 103 atoms): 132 to 151 s each on 16 vCPUs (AMD EPYC).", "optB88-vdW single point on a slab in our DFT code, with a search for lower electronic states, 2 runs (90 to 103 atoms): 50 to 154 s each on 16 vCPUs (AMD EPYC, Intel Xeon).", "RPBE single point on a slab in our DFT code, with a search for lower electronic states, 2 runs (90 to 103 atoms): 38 to 44 s each on 16 vCPUs (AMD EPYC).", "searches for saddles and their ends with a learned potential, and not DFT (103 atoms): 11 s on one shared H100.", "rev-vdW-DF2 force constants of an adsorbate by finite differences in our DFT code, 3 runs (103 atoms): 349 to 611 s each on 16 vCPUs (AMD EPYC, Intel Xeon)."]}